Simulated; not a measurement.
{"material": "amorphous SiO₂/largely crystalline HfO₂ with an oxide layer of 50% Bi and 50% Zr", "family": "dipole layers between amorphous silica and largely crystalline hafnia", "design": {"dopant": "Bi", "codopant": "Zr", "share": 50}, "added_cations_1e14_per_cm2": {"Bi": 3.63, "Zr": 3.63}, "method": "Learned potentials made this structure. NEP89 quenched the two films, and PET-MAD relaxed them, and then, with every mass set to 25 u, melted the middle of the stack at 5000 K, held it at 3200 K for 4.5 ps, cooled it to 1400 K in 9 ps and then to 100 K, and relaxed it. r²SCAN at 500 eV (PAW, Γ point, dipole correction) then relaxed it for up to 12 steps, towards 0.12 eV/Å. Atoms tagged 0 stayed where the potentials put them, and those tagged 2 moved as one body. The undoped stacks' and crystalline oxides' values were calculated beforehand in the DFT code, with the same PAW files. A threshold shift is the vacuum step of a blank, which is the same stack with a layer of HfO₂, less this stack's.", "check_against_measurements": "This method missed its check: for six elements, differences between mean shifts were 0.32 V off, where 0.25 was allowed and predicting no change gives 0.44. That supports a large change's direction, and not its size. The other quantities are unchecked. No measured shift was compared for Bi. No measured shift was compared for Zr.", "limits": "There is no silicon channel, gate metal or fixed charge, and the layer was put at the interface by hand. The potentials have no explicit long-range electrostatics. PET-MAD's energies favour large dipoles more than r²SCAN's do, so it probably exaggerates differences between layers. The slab's free faces can set its gap. The melt's height is fixed by an assumed volume for each oxide, which the added thickness mostly repeats.", "note": "This is one small glass. Its step scatters from glass to glass by 0.6 to 1.2 V, depending on the layer, so only the mean of many is a prediction. A state's shares are as the DFT code divides it among the atoms, and another division would give other shares.", "zero_of_the_shifts": "The blank only adds HfO₂ to HfO₂, which should shift nothing, yet its vacuum step lies 0.26 ± 0.05 V from that of the stack with no layer, for an unknown cause. So the zero of these shifts is unsure by about that much, and those from the blank were mostly more negative than the measured ones.", "threshold_shift_of_all_cells_V": {"mean": -0.333, "standard_error": 0.068, "cells": 127, "mean_from_the_stack_with_no_layer": -0.069}, "r2SCAN": {"vacuum_step_hafnia_less_silica_eV": -0.532, "slab_gap_eV": 2.479, "highest_filled_state_shares": {"Si": 0.0, "O": 0.94, "Hf": 0.06, "Zr": 0.0, "Bi": 0.0}, "lowest_empty_state_shares": {"Si": 0.02, "O": 0.42, "Hf": 0.02, "Zr": 0.01, "Bi": 0.53}, "threshold_shift_V": -0.629, "largest_force_left_eV_per_angstrom": 0.077, "dopants": {"Bi": {"effective_coordination_number": 3.14, "oxygen_bond_angstrom": 2.167, "share_of_its_oxygens_on_Si": 0.54, "share_of_its_oxygens_on_Hf": 0.46}, "Zr": {"effective_coordination_number": 5.63, "oxygen_bond_angstrom": 2.088, "share_of_its_oxygens_on_Si": 0.29, "share_of_its_oxygens_on_Hf": 0.67}}, "Si_O_Si_bridges": 40, "oxygens_on_one_Si": 16, "O_O_bonds": 0}, "structure_from_the_learned_potentials": {"cell_angstrom": [10.5, 10.5, 30.0], "elements": "Si Si O O Si O Si O Si Si O O O O O O Si O O Si O O Si O O O O O Si O O O O Si O O Si Si O O Si O Si Si O O Si Si O O O O O O Si O O O O O O O Si O O Si O Si Si O O Si O O O O O O Hf O Hf O O O Hf O O O O O O O Hf O O Hf O O O Hf O Hf Hf Hf Hf O Hf O Hf Hf O Hf O O O O O Hf O O Hf Hf O O Hf Hf O O O O O O O O O Hf Hf O O O Hf O Hf Hf O Zr O Zr O O O O Zr O O O O O Bi O Bi Bi Bi Zr O O", "tags": "0101000011100001110111100100111111100110000111000101011000111001111011102221111221112111112212221111212212212112212121122121211112111222112111121111111111111111111111", "positions_angstrom": [[4.026, 0.804, 6.279], [6.682, 6.062, 15.404], [7.85, 9.579, 5.433], [7.846, 6.815, 9.908], [6.425, 9.243, 6.19], [7.815, 1.216, 8.646], [9.622, 6.257, 6.108], [5.628, 2.714, 8.926], [4.447, 8.082, 10.887], [2.924, 2.599, 10.613], [1.263, 6.012, 12.161], [0.784, 2.546, 5.588], [5.471, 4.987, 5.639], [0.204, 5.222, 5.408], [9.85, 6.064, 7.727], [5.205, 7.568, 9.508], [6.942, 2.088, 9.656], [1.444, 0.052, 9.99], [6.724, 6.075, 7.7], [6.4, 6.492, 9.223], [10.233, 4.43, 9.803], [3.549, 4.075, 10.316], [9.396, 3.396, 10.698], [9.876, 7.841, 5.761], [8.093, 5.905, 5.598], [10.054, 6.818, 14.517], [2.8, 4.302, 5.527], [1.184, 4.244, 7.6], [6.686, 8.127, 12.943], [6.743, 1.115, 10.882], [1.506, 6.236, 9.367], [2.513, 2.117, 9.121], [6.324, 2.562, 13.079], [4.746, 4.071, 9.205], [5.793, 5.126, 9.879], [3.598, 0.368, 7.812], [8.024, 10.09, 8.556], [1.387, 6.913, 10.837], [5.441, 7.46, 12.076], [4.524, 2.376, 6.123], [1.084, 0.961, 5.891], [5.212, 10.276, 5.806], [9.383, 9.387, 6.002], [8.744, 7.958, 10.667], [6.493, 4.66, 14.575], [1.608, 2.356, 11.537], [1.238, 4.073, 5.989], [2.177, 0.593, 8.601], [4.113, 4.438, 7.78], [2.358, 1.139, 15.465], [6.049, 7.687, 5.792], [2.838, 7.689, 10.956], [2.629, 0.649, 5.41], [8.364, 9.377, 9.976], [3.433, 0.01, 14.911], [6.734, 9.429, 7.793], [9.28, 9.691, 7.608], [1.032, 0.646, 7.479], [7.831, 3.38, 10.172], [9.889, 1.865, 10.522], [10.382, 7.721, 10.733], [10.432, 10.447, 5.309], [4.257, 4.004, 6.222], [0.919, 10.289, 17.156], [6.528, 9.688, 13.258], [0.678, 1.048, 11.118], [0.216, 0.208, 12.386], [0.467, 5.274, 8.62], [1.082, 1.18, 16.462], [8.146, 7.922, 12.185], [4.539, 9.655, 11.056], [6.55, 6.152, 6.106], [5.4, 9.717, 23.879], [7.866, 8.298, 22.536], [2.851, 9.841, 23.992], [7.975, 2.555, 20.969], [6.765, 7.232, 14.282], [5.74, 8.488, 18.454], [6.462, 2.893, 17.92], [10.374, 9.868, 24.035], [9.702, 1.294, 23.682], [7.26, 4.606, 18.888], [0.079, 8.179, 21.985], [2.638, 9.444, 14.02], [9.469, 4.632, 23.549], [7.75, 9.56, 16.369], [4.429, 0.663, 18.384], [8.047, 6.386, 20.671], [7.65, 9.826, 20.531], [10.497, 4.656, 21.782], [2.962, 6.498, 23.92], [7.89, 4.446, 22.365], [4.033, 1.222, 20.227], [0.466, 2.957, 23.828], [8.335, 6.324, 24.01], [6.622, 9.902, 22.309], [1.487, 2.433, 17.449], [5.374, 7.797, 21.753], [5.216, 4.9, 21.847], [1.222, 9.291, 18.808], [5.43, 1.242, 22.073], [4.319, 8.165, 19.879], [4.105, 8.18, 23.43], [1.795, 2.953, 22.303], [5.814, 10.219, 17.308], [2.618, 8.207, 22.016], [1.507, 9.904, 22.386], [2.216, 10.194, 20.255], [4.157, 0.994, 23.683], [9.972, 3.526, 17.32], [0.976, 4.754, 16.313], [9.527, 7.973, 23.587], [0.275, 6.384, 23.891], [2.78, 8.013, 18.549], [2.696, 4.745, 22.075], [2.306, 6.148, 20.305], [5.683, 1.684, 24.69], [2.794, 3.765, 16.638], [4.397, 9.812, 15.985], [8.553, 2.904, 24.391], [6.831, 6.272, 22.492], [8.765, 4.315, 20.289], [7.941, 0.814, 22.961], [5.091, 3.004, 19.578], [4.225, 4.881, 23.584], [6.679, 6.535, 18.267], [8.042, 6.242, 16.295], [4.846, 9.905, 20.779], [0.471, 7.631, 17.124], [3.381, 2.958, 23.753], [4.839, 3.389, 16.83], [8.356, 7.766, 18.297], [6.29, 1.464, 16.071], [5.454, 6.71, 23.866], [2.635, 1.089, 22.161], [1.588, 6.408, 22.321], [8.601, 1.029, 19.876], [0.306, 7.623, 19.626], [5.913, 4.237, 24.37], [2.68, 2.888, 20.411], [9.278, 7.898, 16.233], [10.162, 5.047, 18.757], [3.862, 4.631, 20.15], [6.742, 2.751, 23.451], [9.958, 10.038, 19.567], [8.951, 8.222, 20.158], [9.165, 3.976, 12.24], [5.201, 2.819, 14.842], [2.983, 4.941, 18.208], [5.607, 6.212, 16.59], [4.095, 1.827, 11.329], [9.606, 2.63, 19.067], [1.332, 6.253, 18.445], [8.119, 3.389, 16.77], [10.152, 1.769, 15.915], [4.395, 1.024, 14.028], [3.432, 3.754, 14.741], [0.149, 1.127, 21.986], [6.979, 4.4, 12.391], [7.18, 1.076, 18.483], [0.406, 5.088, 13.89], [8.322, 0.557, 15.016], [0.707, 8.874, 13.359], [5.361, 0.601, 12.169], [9.84, 9.431, 14.876], [5.084, 6.252, 19.515]]}, "structure_after_r2SCAN": {"cell_angstrom": [10.5, 10.5, 30.0], "elements": "Si Si O O Si O Si O Si Si O O O O O O Si O O Si O O Si O O O O O Si O O O O Si O O Si Si O O Si O Si Si O O Si Si O O O O O O Si O O O O O O O Si O O Si O Si Si O O Si O O O O O O Hf O Hf O O O Hf O O O O O O O Hf O O Hf O O O Hf O Hf Hf Hf Hf O Hf O Hf Hf O Hf O O O O O Hf O O Hf Hf O O Hf Hf O O O O O O O O O Hf Hf O O O Hf O Hf Hf O Zr O Zr O O O O Zr O O O O O Bi O Bi Bi Bi Zr O O", "tags": "0101000011100001110111100100111111100110000111000101011000111001111011102221111221112111112212221111212212212112212121122121211112111222112111121111111111111111111111", "positions_angstrom": [[4.026, 0.804, 6.279], [6.764, 5.994, 15.402], [7.85, 9.579, 5.433], [7.856, 6.802, 9.908], [6.425, 9.243, 6.19], [7.815, 1.216, 8.646], [9.622, 6.257, 6.108], [5.628, 2.714, 8.926], [4.465, 8.059, 10.906], [2.937, 2.568, 10.634], [1.282, 5.987, 12.148], [0.784, 2.546, 5.588], [5.471, 4.987, 5.639], [0.204, 5.222, 5.408], [9.85, 6.064, 7.727], [5.222, 7.57, 9.517], [6.935, 2.077, 9.658], [1.46, 0.024, 9.981], [6.724, 6.075, 7.7], [6.409, 6.483, 9.229], [10.236, 4.415, 9.792], [3.55, 4.05, 10.327], [9.418, 3.361, 10.684], [9.876, 7.841, 5.761], [8.093, 5.905, 5.598], [10.162, 6.718, 14.538], [2.8, 4.302, 5.527], [1.184, 4.244, 7.6], [6.702, 8.083, 12.953], [6.734, 1.084, 10.865], [1.509, 6.234, 9.362], [2.513, 2.108, 9.136], [6.415, 2.495, 13.09], [4.739, 4.065, 9.21], [5.79, 5.12, 9.876], [3.598, 0.368, 7.812], [8.024, 10.09, 8.556], [1.4, 6.9, 10.837], [5.457, 7.42, 12.086], [4.524, 2.376, 6.123], [1.084, 0.961, 5.891], [5.212, 10.276, 5.806], [9.383, 9.387, 6.002], [8.754, 7.948, 10.669], [6.6, 4.591, 14.573], [1.62, 2.303, 11.556], [1.238, 4.073, 5.989], [2.177, 0.593, 8.601], [4.113, 4.438, 7.78], [2.588, 1.258, 15.7], [6.049, 7.687, 5.792], [2.858, 7.665, 10.964], [2.629, 0.649, 5.41], [8.369, 9.365, 9.97], [3.52, 0.043, 14.996], [6.734, 9.429, 7.793], [9.28, 9.691, 7.608], [1.032, 0.646, 7.479], [7.845, 3.356, 10.176], [9.916, 1.835, 10.496], [10.389, 7.705, 10.736], [10.432, 10.447, 5.309], [4.257, 4.004, 6.222], [1.157, 10.125, 17.118], [6.523, 9.64, 13.274], [0.686, 1.004, 11.116], [0.206, 0.148, 12.369], [0.467, 5.274, 8.62], [1.204, 1.09, 16.583], [8.159, 7.902, 12.185], [4.542, 9.63, 11.107], [6.55, 6.152, 6.106], [5.484, 9.53, 23.899], [7.95, 8.111, 22.556], [2.935, 9.654, 24.012], [8.076, 2.37, 20.994], [6.809, 7.169, 14.283], [5.811, 8.327, 18.488], [6.559, 2.728, 17.968], [10.458, 9.682, 24.055], [9.786, 1.108, 23.702], [7.362, 4.448, 18.884], [0.156, 7.997, 22.002], [2.569, 9.604, 14.126], [9.553, 4.445, 23.569], [7.835, 9.449, 16.426], [4.515, 0.507, 18.417], [8.138, 6.214, 20.688], [7.764, 9.654, 20.564], [10.579, 4.482, 21.797], [3.046, 6.312, 23.94], [7.974, 4.259, 22.385], [4.135, 1.046, 20.27], [0.55, 2.77, 23.849], [8.419, 6.137, 24.03], [6.706, 9.716, 22.329], [1.492, 2.322, 17.621], [5.45, 7.604, 21.773], [5.305, 4.711, 21.868], [1.324, 9.119, 18.805], [5.514, 1.055, 22.093], [4.385, 7.969, 19.916], [4.189, 7.994, 23.45], [1.879, 2.766, 22.323], [5.893, 10.06, 17.347], [2.702, 8.021, 22.036], [1.591, 9.717, 22.406], [2.299, 9.988, 20.274], [4.241, 0.808, 23.703], [10.043, 3.41, 17.343], [1.073, 4.559, 16.277], [9.611, 7.786, 23.607], [0.359, 6.197, 23.911], [2.868, 7.817, 18.552], [2.78, 4.559, 22.095], [2.421, 5.982, 20.321], [5.767, 1.498, 24.711], [2.875, 3.544, 16.65], [4.474, 9.727, 15.989], [8.637, 2.717, 24.411], [6.915, 6.086, 22.512], [8.849, 4.143, 20.311], [8.025, 0.627, 22.981], [5.195, 2.833, 19.626], [4.309, 4.695, 23.604], [6.756, 6.387, 18.287], [8.137, 6.13, 16.27], [4.934, 9.711, 20.795], [0.551, 7.487, 17.156], [3.466, 2.772, 23.773], [4.94, 3.252, 16.888], [8.44, 7.598, 18.322], [6.36, 1.324, 16.108], [5.538, 6.524, 23.886], [2.719, 0.903, 22.181], [1.673, 6.221, 22.342], [8.697, 0.851, 19.889], [0.414, 7.462, 19.642], [5.998, 4.05, 24.391], [2.78, 2.697, 20.438], [9.36, 7.787, 16.278], [10.259, 4.893, 18.775], [3.952, 4.44, 20.171], [6.827, 2.564, 23.471], [10.04, 9.868, 19.494], [9.061, 8.05, 20.183], [9.21, 3.917, 12.231], [5.336, 2.773, 14.893], [3.051, 4.716, 18.228], [5.691, 6.12, 16.59], [4.112, 1.804, 11.35], [9.623, 2.485, 19.06], [1.449, 6.09, 18.462], [8.199, 3.196, 16.747], [10.284, 1.613, 15.962], [4.47, 1.013, 14.068], [3.595, 3.71, 14.782], [0.223, 0.928, 21.995], [7.035, 4.34, 12.391], [7.251, 0.9, 18.519], [0.508, 5.006, 13.889], [8.395, 0.497, 15.106], [0.754, 8.854, 13.394], [5.393, 0.578, 12.198], [9.89, 9.331, 14.914], [5.172, 6.069, 19.528]]}, "run_times": ["melt and quench of 2 cells with the learned potential PET-MAD, 64 runs (166 atoms): 2,964 to 5,564 s each on 4 vCPUs (AMD EPYC).", "r²SCAN relaxation, 128 runs (166 atoms): 110 to 725 s each on 16 vCPUs (AMD EPYC, Intel Xeon).", "HSE06 single point, 4 runs (166 atoms): 494 to 808 s each on 16 vCPUs (AMD EPYC, Intel Xeon)."]}